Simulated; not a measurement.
{"formula": "Be2GeSiAs4", "space_group": "I-4", "property": "point defect", "of": {"defect": "Li on Be's site", "site": ["Be", "2c", 0, 0.5, 0.25]}, "method": {"name": "r²SCAN supercell at one k-point, searched from several starting structures in PBEsol, corrected for its size, and set against HSE06's band edges", "program": "VASP 6.6.1, with our DFT code for the band edges and the permittivity, and pydefect 0.10.1 for the correction", "known_error": "Twenty-four acceptors' levels were 0.26 eV from measured ones on average, and mostly too deep; formation energies were 0.5 eV off for Schottky and Frenkel pairs, nearly all in halides, and a like calculation of neutral oxygen vacancies was 0.8 eV off."}, "notes": ["Charges from +1 to −1 were calculated, in a supercell of 48 atoms whose images lie 10.0 Å apart. There, at one mean-value k-point, away from Γ, VASP relaxed nine defect structures with PBEsol, and then, with r²SCAN, the best at each charge that the defect held. A relaxation stops, often at its first step in the second functional, once it is predicted to gain under 4 meV more in the first or 8 meV in the second, and that gain is counted. One that runs out of steps may have up to 50 meV left. The size correction (after Kumagai and Oba) uses a static permittivity of 11.3 to 11.6 by axis. Of two sites it is on the one that is lowest at a charge of −1, by 0.07 eV in PBEsol. Its other charges were started only there, and on another site its levels may differ.", "Only the nearest neighbours are listed, so longer bonds may be left out."], "caution": "Some of these results are doubtful; see the notes after them.", "values": {"host_band_gap_eV": 1.26, "stable_charges": [0, -1], "transition_levels": [{"charges": "0/-1", "above_valence_band_eV": 0.04, "below_conduction_band_eV": 1.21, "kind": "shallow acceptor"}], "formation_energy_with_fermi_level_at_valence_band_top_eV": {"0": 1.3, "-1": 1.34}, "formation_energy_with_fermi_level_in_mid_gap_eV": 0.72, "growth_for_these_energies": {"favours_the_defect": "most", "chemical_potentials_from_elements_at_0_K_eV": {"Li": -1.15, "Be": -0.79}, "in_equilibrium_with": ["solid BeGeAs₂ from the Materials Project", "solid BeSiAs₂ from the Materials Project", "solid GeAs₂ from the Materials Project", "solid Li₂SiAs₂ from our own calculations"]}}, "structure": {"cell": {"a": 5.367, "c": 10.745}, "sites": [["Be", "2a", 0, 0, 0], ["Be", "2c", 0, 0.5, 0.25], ["Ge", "2b", 0, 0, 0.5], ["Si", "2d", 0, 0.5, 0.75], ["As", "8g", 0.2274, 0.2441, 0.1273]], "relaxed_in": "r²SCAN", "starting_structure": "a calculated one from the Open Quantum Materials Database"}, "ground_state": {"method": "r²SCAN", "program": "our DFT code", "energy_above_hull_meV_per_atom": 0, "magnetic_order": "none"}, "notes_on_the_results": {"notes": ["Aligned by the mean electrostatic potential, HSE06's valence-band top lies 0.21 eV below r²SCAN's, and its conduction-band bottom 0.17 eV above r²SCAN's, whose gap is 0.87 eV with the supercell's settings. Unless it is said below, a deep level stays put while those edges move, so its depth changes by that edge's shift.", "The level (0/−1) is shallow: no deeper state of its hole was found by a search that began in PBEsol, and a hydrogen-like model with a calculated band mass of 0.41 free-electron masses binds it by roughly 0.042 eV.", "At a charge of −1, it has 4 As at 2.38 Å, where Be had 4 As at 2.26 Å.", "With the Fermi level at the valence-band top, the formation energy is 1.97 eV at a charge of +1. By these runs that charge is never stable, and in a larger cell the defect may not keep it.", "The remaining notes are on the crystal's structure and ground state.", "At its size, the gap in r²SCAN is typically 20 to 40% too narrow, by our tests, and can be under half the real one."]}, "run_times": {"this_property": ["Our DFT code, r²SCAN single point (8 atoms, 75 k-points): 5 s on 4 vCPUs (AMD EPYC).", "Our DFT code, HSE06 single point with band energies (8 atoms, 5×5×5 k-mesh, bands at 2 k-points): 59 s on 16 vCPUs (AMD EPYC).", "Our DFT code, r²SCAN single point with band energies (8 atoms, 128 k-points, bands at 4 k-points): 10 s on 4 vCPUs (AMD EPYC).", "Our DFT code, r²SCAN DFPT Γ-point phonons, permittivity and Born charges with their ground state (8 atoms, 128 k-points, 432-point k-mesh for the density and further k-points of its own for the field's response): 75 s on 16 vCPUs (AMD EPYC).", "pydefect, finite-size charge corrections, 9 runs: 2 s each on 4 vCPUs (AMD EPYC), summing to 18 s.", "Its runs, timed or not, include those on the perfect crystal, and any on an element, but not those behind its hull of competing phases."]}}